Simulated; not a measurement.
{"subject": "Diffusion of one Cu adatom on monolayer MoS₂ under 1.5% of biaxial tension", "series": ["Adatoms on monolayer MoS₂ under 1.5% of biaxial tension, in which the adatom changes", "Cu adatoms on monolayer MoS₂, under strain, in which the biaxial strain changes"], "substrate": "The cell has Mo₁₆S₃₂ and one adatom, in 12.88 × 12.88 Å at 60°, and is 18.6 Å high. The sheet is free-standing, with no atom held, and its unstrained r²SCAN+rVV10 lattice constant is 3.172 Å. The clean slab was relaxed in each semilocal method, also from one random shake, which found nothing lower by over 0.02 eV.", "method": {"r²SCAN+rVV10": "Plane-wave PAW in the DFT code, with a cutoff of 450 eV (the middle of a smooth one), 2 × 2 k-points centred on Γ, Gaussian smearing of 0.01 eV extrapolated to zero, and a dipole correction. Spin is collinear, with a free moment. Each site and saddle is converged to 0.03 eV/Å on DFT's own forces, and each saddle's DFT curvature along its path is negative or nearly zero, unless a doubt says otherwise. Forces had an SCF tolerance of 1e-6 eV an atom, which is looser than the default. Each energy had the default, and the program's search for lower electronic states.", "rev-vdW-DF2": "Converged in the same way at its own lattice constant (-0.1%), with a cutoff of 420 eV. Its points began at r²SCAN+rVV10's, and it had no search of its own for other sites or paths.", "PBEsol": "Converged in the same way at its own lattice constant (-1.0%), with a cutoff of 420 eV. Its points began at r²SCAN+rVV10's, and it had no search of its own for other sites or paths.", "HSE06+D3(BJ)": "Single points on r²SCAN+rVV10's structures, at 420 eV, with the search for lower electronic states. D3 has its published weights, under which its coefficients can jump along a path, so the barriers are HSE06's without it. Only each route's highest saddle was repeated.", "search": "The learned potential PET-MAD-S v1.6.0, corrected to this case's 16 r²SCAN+rVV10 points, proposed the structures. From 6 unlike places it found 2 sites and traced 2 paths between sites. Exchange with the surface's atoms isn't covered. Every energy here is DFT's, but which sites a saddle joins, and the stability of each point in other directions, rest on that corrected potential.", "left_out": "The energies have no zero-point or thermal part, and no spin–orbit coupling. The cell is neutral, and the surface has no defects but those named."}, "known_errors": ["Against 87 measured barriers on flat faces, mostly of metals, r²SCAN+rVV10's median error is 26% (0.08 eV), more often too high than too low, which misses our mark of 20%. Between cases that share an adatom or a substrate and differ by over 0.1 eV, it has the right order in 169 of 186 pairs, with a mean error of 47% of the mean difference. The measurements have errors too, and those of different laboratories sometimes differ severalfold. Only 9 of them aren't on metals (Ge(001), Si(001), TiO2(110), graphene), and there the median error is 31% (0.09 eV), or 26% in PBEsol.", "Against 26 measured adsorption energies of metal atoms, nearly all on metals, r²SCAN+rVV10's median error is 26% (0.53 eV; always guessing the measured median gives 15%), and it binds too strongly in 21. That misses our mark of 10%.", "A harder search from other starts, begun on another potential, was made for 10 random cases of this sort. It changed 1 of 8 barriers by over 0.03 eV (+0.03 eV), and 1 more had a value in only one of the searches. Rearranged structures are only met by chance, and it met one over 0.1 eV below the usual search's lowest in none of those cases. In one its lowest site was 0.4 eV (15%) higher.", "In 5 random cases on sheets, a wider cell changed barriers by a mean of 0.01 eV (2% of their mean size) and at most 0.02 eV, and adsorption energies by a mean of 0.03 eV (1% of their mean size) and at most 0.08 eV. In 1 case the larger cell gave no barrier."], "meanings": "An adsorption energy is from the clean slab and the free atom, and is negative where the atom binds. A barrier for hopping is the highest saddle on the lowest route that was found from the adatom's lowest site to a copy of it, less that site's energy. A structure counts as rearranged, and not as a site, if an atom of the slab has left its place, or if the adatom lies over 2 Å below where it would touch the slab from above (by covalent radii).", "energies_eV": {"barrier for hopping, in the easiest direction": {"r²SCAN+rVV10": 0.363, "rev-vdW-DF2": 0.237, "PBEsol": 0.346, "HSE06": 0.323}, "adsorption energy": {"r²SCAN+rVV10": -1.871, "rev-vdW-DF2": -1.451, "PBEsol": -1.847, "HSE06+D3(BJ)": -1.625}}, "agreement_between_methods": ["The barrier for hopping spans 0.126 eV among these 4 methods, or 40% of their mean size.", "The adsorption energy spans 0.420 eV among these 4 methods, or 25% of their mean size.", "They agree on the sign of each energy that more than one of them gives."], "rates_per_second": {"about": "At 25, 100, 250 and 400 °C, for crossing one copy of that saddle from the site that its barrier counts from, by transition-state theory with no tunnelling or recrossing. Every method takes r²SCAN+rVV10's prefactors, which treat the adatom alone, on a held slab, as a quantum harmonic oscillator. The prefactors haven't been checked against measurements, and an error of 0.1 eV in a barrier changes a rate 49-fold at 25 °C and 5.6-fold at 400 °C.", "hopping, in the easiest direction": {"prefactor": "4.6e12, 4.6e12, 4.6e12, 4.5e12 (from vibrations of 4.3, 4.3 and 4.9 THz at the site, and 4.4 and 4.5 THz across the saddle)", "r²SCAN+rVV10": "3.4e6, 5.7e7, 1.5e9, 8.7e9", "rev-vdW-DF2": "4.6e8, 2.9e9, 2.4e10, 7.6e10", "PBEsol": "6.6e6, 9.7e7, 2.1e9, 1.2e10", "HSE06": "1.6e7, 2.0e8, 3.5e9, 1.7e10", "fastest_over_slowest": "1.3e2, 50, 16, 8.8"}}, "routes_in_r²SCAN+rVV10": {"barrier for hopping, in the easiest direction": "Routes of this height span the whole plane. On the corrected potential one of them has 2 moves, of 1.9 and 1.9 Å, and advances by (-3.2, 0.0) Å."}, "sites_and_saddles_in_r²SCAN+rVV10": {"lowest site": {"place": "the site above Mo", "nearest_neighbours_A": "3 S at 2.22, 1 Mo at 2.72", "height_over_the_clean_slab's_outermost_atom_A": 1.18, "most_displaced_atom_of_the_slab": "S, by 0.07 Å", "adatom's_Bader_charge_e": 0.49, "adatom's_Hirshfeld_moment_muB": 0.19, "cell's_moment_muB": 1.0, "highest_filled_and_lowest_empty_level_at_the_sampled_k_points_from_the_vacuum_eV": {"r²SCAN+rVV10": [-4.34, -4.18], "HSE06+D3(BJ)": [-4.35, -3.91]}, "atoms_around_the_adatom_A": "Cu 0.00 0.00 0.00; S 0.00 -1.91 -1.14; S 1.66 0.96 -1.14; S -1.66 0.96 -1.14; Mo 0.00 0.00 -2.72; S 3.24 -1.87 -1.17; S 0.00 3.74 -1.17; S -3.24 -1.87 -1.17"}, "saddle of the hop": {"energy_over_the_lowest_site_eV": 0.363, "place": "0.8 Å from a hexagon's centre", "nearest_neighbours_A": "2 S at 2.20", "height_over_the_clean_slab's_outermost_atom_A": 1.49, "most_displaced_atom_of_the_slab": "S, by 0.06 Å", "adatom's_Bader_charge_e": 0.41, "adatom's_Hirshfeld_moment_muB": 0.28, "cell's_moment_muB": 1.0, "highest_filled_and_lowest_empty_level_at_the_sampled_k_points_from_the_vacuum_eV": {"r²SCAN+rVV10": [-4.46, -4.21], "HSE06+D3(BJ)": [-4.32, -3.92]}, "adatom's_rough_share_of_the_motion_along_the_path": 0.97, "atoms_around_the_adatom_A": "Cu 0.00 0.00 0.00; S -0.72 1.49 -1.45; S 0.93 -1.37 -1.45; S -2.28 -1.32 -1.47; Mo 0.92 0.53 -3.00; S 2.54 1.47 -1.47; Mo -2.30 0.54 -3.01; Mo -0.68 -2.26 -3.01"}, "other site 1": {"energy_over_the_lowest_site_eV": 0.215, "place": "a hexagon's centre", "nearest_neighbours_A": "3 S at 2.26", "height_over_the_clean_slab's_outermost_atom_A": 1.3, "most_displaced_atom_of_the_slab": "S, by 0.06 Å", "adatom's_Bader_charge_e": 0.47, "adatom's_Hirshfeld_moment_muB": 0.21, "cell's_moment_muB": 1.0, "highest_filled_and_lowest_empty_level_at_the_sampled_k_points_from_the_vacuum_eV": {"r²SCAN+rVV10": [-4.44, -4.2]}, "atoms_around_the_adatom_A": "Cu 0.00 0.00 0.00; S 1.63 -0.94 -1.25; S 0.00 1.88 -1.25; S -1.63 -0.94 -1.25; Mo 0.00 -1.86 -2.81; Mo 1.61 0.93 -2.81; Mo -1.61 0.93 -2.81; S 0.00 -3.73 -1.29; S 3.23 1.87 -1.29; S -3.23 1.87 -1.29"}}, "clean_surface": {"band_edges_on_a_Γ_centred_3x3_mesh_from_the_vacuum_eV": {"r²SCAN+rVV10": [-6.05, -4.64], "HSE06+D3(BJ)": [-6.31, -4.5]}, "the_same_at_the_k_points_of_the_adatom's_runs,_which_can_miss_the_edges": {"r²SCAN+rVV10": [-6.05, -4.45], "HSE06+D3(BJ)": [-6.31, -4.27]}}, "free_atom": {"moment_muB": {"r²SCAN+rVV10": 1.0, "rev-vdW-DF2": 1.0, "PBEsol": 1.0, "HSE06+D3(BJ)": 1.0}}, "run_times": ["r²SCAN+rVV10 scan of a sheet's lattice constant in the DFT code (3 atoms): 13 s on 8 vCPUs (AMD EPYC).", "r²SCAN+rVV10 relaxation of a clean slab (48 atoms): 180 s on 16 vCPUs (AMD EPYC).", "search for sites and paths on the learned potential PET-MAD-S v1.6.0 (49 atoms): 62 s on 8 vCPUs (Intel Xeon).", "r²SCAN+rVV10 single points that steer the search in the DFT code, 4 runs (49 atoms): 41 to 105 s each on 16 vCPUs (AMD EPYC, Intel Xeon).", "search for sites and paths on the learned potential PET-MAD-S v1.6.0, corrected to the DFT points so far, 4 runs (49 atoms): 67 to 446 s each on 8 vCPUs (AMD EPYC, Intel Xeon).", "r²SCAN+rVV10 points that settle a minimum, and its search for lower states, in the DFT code, 2 runs (49 atoms): 192 to 316 s each on 16 vCPUs (AMD EPYC, Intel Xeon).", "r²SCAN+rVV10 points that settle a saddle, and its search for lower states, in the DFT code (49 atoms): 437 s on 16 vCPUs (Intel Xeon).", "r²SCAN+rVV10 single point of a clean slab, with the search for lower states, in the DFT code (48 atoms): 331 s on 16 vCPUs (AMD EPYC 9755).", "r²SCAN+rVV10 states of a free atom in the DFT code (1 atoms): 31 s on 8 vCPUs (AMD EPYC).", "r²SCAN+rVV10 single point of a clean slab, for its band edges, in the DFT code (48 atoms): 10 s on 32 vCPUs (AMD EPYC).", "r²SCAN+rVV10 single points for the adatom's vibrations in the DFT code, 2 runs (49 atoms): 206 to 241 s each on 16 vCPUs (Intel Xeon 6975P-C).", "rev-vdW-DF2 scan of a sheet's lattice constant in the DFT code (3 atoms): 16 s on 8 vCPUs (AMD EPYC).", "rev-vdW-DF2 relaxation of a clean slab, 2 runs (48 atoms): 27 to 107 s each on 16 vCPUs (AMD EPYC 9755, Intel Xeon Platinum 8488C).", "rev-vdW-DF2 single point of a clean slab, with the search for lower states, in the DFT code (48 atoms): 84 s on 16 vCPUs (Intel Xeon).", "rev-vdW-DF2 states of a free atom in the DFT code (1 atoms): 23 s on 8 vCPUs (AMD EPYC).", "rev-vdW-DF2 points that settle a minimum, and its search for lower states, in the DFT code, 2 runs (49 atoms): 161 to 212 s each on 16 vCPUs (Intel Xeon, Intel Xeon 6975P-C).", "rev-vdW-DF2 points that settle a saddle, and its search for lower states, in the DFT code (49 atoms): 317 s on 16 vCPUs (Intel Xeon).", "PBEsol scan of a sheet's lattice constant in the DFT code (3 atoms): 12 s on 8 vCPUs (AMD EPYC).", "PBEsol relaxation of a clean slab, 2 runs (48 atoms): 10 to 94 s each on 16 vCPUs (AMD EPYC 9755).", "PBEsol single point of a clean slab, with the search for lower states, in the DFT code (48 atoms): 43 s on 16 vCPUs (AMD EPYC 9755).", "PBEsol states of a free atom in the DFT code (1 atoms): 11 s on 8 vCPUs (AMD EPYC).", "PBEsol points that settle a minimum, and its search for lower states, in the DFT code, 2 runs (49 atoms): 141 to 186 s each on 16 vCPUs (AMD EPYC 9755, Intel Xeon 6975P-C).", "PBEsol points that settle a saddle, and its search for lower states, in the DFT code (49 atoms): 253 s on 16 vCPUs (Intel Xeon).", "HSE06+D3(BJ) single point of a clean slab, with the search for lower states, in the DFT code (48 atoms): 24 s on one H100.", "HSE06+D3(BJ) states of a free atom in the DFT code (1 atoms): 22 s on 8 vCPUs (AMD EPYC).", "HSE06+D3(BJ) single point of a clean slab, for its band edges, in the DFT code (48 atoms): 8 s on one H100.", "HSE06+D3(BJ) single points, with the search for lower states, in the DFT code (49 atoms): 67 s on one H100."]}